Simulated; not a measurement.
{"material": "amorphous SiO₂/largely crystalline HfO₂ with an oxide layer of 50% Ba and 50% Mg, at 10.9×10¹⁴ cations/cm²", "family": "thinner and thicker dipole layers between amorphous silica and largely crystalline hafnia", "design": {"dopant": "Ba", "codopant": "Mg", "share": 50, "cations": 12}, "added_cations_1e14_per_cm2": {"Ba": 5.44, "Mg": 5.44}, "method": "Learned potentials made this structure. NEP89 quenched the two films, and PET-MAD relaxed them, and then, with every mass set to 25 u, melted the middle of the stack at 5000 K, held it at 3200 K for 4.5 ps, cooled it to 1400 K in 9 ps and then to 100 K, and relaxed it. r²SCAN at 500 eV (PAW, Γ point, dipole correction) then relaxed it for up to 12 steps, towards 0.12 eV/Å. Atoms tagged 0 stayed where the potentials put them, and those tagged 2 moved as one body. The undoped stacks' and crystalline oxides' values were calculated beforehand in the DFT code, with the same PAW files. A threshold shift is the vacuum step of a blank, which is the same stack with a layer of HfO₂, less this stack's. The blank's layer has as many cations as this one. What HSE06 adds to the blank is taken from a blank with eight. No cell was tested for whether bonds still join the silica to the hafnia.", "check_against_measurements": "At this dose the method failed its check. With La, Al and Y, mean shifts from the blank were 0.37 V off, where predicting no shift gives 0.29, though the three came out in the measured order. From the stack with no layer, which wasn't the check's zero, they were 0.20 V off. The measured values were interpolated or scaled from other doses, and the other elements and quantities are unchecked at this one. No measured shift was compared for Ba. Measured with Mg alone, in other stacks: −0.2 V (Ritzenthaler et al., ICICDT 2015) and −0.5 V (Sato et al., VLSI Symposium 2008), both at unknown doses.", "limits": "There is no silicon channel, gate metal or fixed charge, and the layer was put at the interface by hand. The potentials have no explicit long-range electrostatics. PET-MAD's energies favour large dipoles more than r²SCAN's do, so it probably exaggerates differences between layers. The slab's free faces can set its gap. The melt's height is fixed by an assumed volume for each oxide, which the added thickness mostly repeats.", "note": "This is one small glass. Its step scatters from glass to glass by 0.6 to 1.2 V, depending on the layer, so only the mean of many is a prediction. A state's shares are as the DFT code divides it among the atoms, and another division would give other shares.", "zero_of_the_shifts": "The blank only adds HfO₂ to HfO₂, which should shift nothing, yet its vacuum step lies 0.41 ± 0.05 V from that of the stack with no layer, for an unknown cause. So the zero of these shifts is unsure by about that much, and those from the blank were mostly more negative than the measured ones.", "threshold_shift_of_all_cells_V": {"mean": -1.386, "standard_error": 0.094, "cells": 127, "mean_from_the_stack_with_no_layer": -0.976}, "r2SCAN": {"vacuum_step_hafnia_less_silica_eV": 0.19, "slab_gap_eV": 3.226, "highest_filled_state_shares": {"O": 0.92, "Si": 0.0, "Hf": 0.01, "Ba": 0.03, "Mg": 0.04}, "lowest_empty_state_shares": {"O": 0.67, "Si": 0.2, "Hf": 0.01, "Ba": 0.08, "Mg": 0.04}, "threshold_shift_V": -2.068, "largest_force_left_eV_per_angstrom": 0.08, "dopants": {"Ba": {"effective_coordination_number": 4.94, "oxygen_bond_angstrom": 2.652, "share_of_its_oxygens_on_Si": 0.44, "share_of_its_oxygens_on_Hf": 0.52}, "Mg": {"effective_coordination_number": 3.81, "oxygen_bond_angstrom": 1.983, "share_of_its_oxygens_on_Si": 0.53, "share_of_its_oxygens_on_Hf": 0.42}}, "Si_O_Si_bridges": 41, "oxygens_on_one_Si": 13, "O_O_bonds": 0}, "structure_from_the_learned_potentials": {"cell_angstrom": [10.5, 10.5, 30.0], "elements": "O O O O O O Si O O O O Si O Si O O O O O O Si Si O O O Si O O Si Si O O Si O O O Si Si O O O Si O Si O Si O O O O O Si Si Si O O Si Si O Si O Si O Si O O O Si O O O Si O O O Hf O O O Hf Hf Hf O O O Hf Hf O O O O O O O O O O O Hf O O Hf O Hf O Hf O O Hf Hf O O Hf O O Hf Hf Hf O O O O O Hf Hf Hf O O O O O O Hf O O O Hf Hf O O Hf Hf O O O Ba O Mg O Mg O O Ba Ba Ba Mg O O Mg O Ba Mg O Ba O O O Mg", "tags": "100011010110110101000100011010111101001101001011100110001101101100100010121122221211212212122221111112212112212121122112222121111212211211122212111111111111111111111111", "positions_angstrom": [[1.031, 5.156, 12.788], [0.661, 9.747, 8.124], [6.392, 0.08, 5.859], [7.056, 6.276, 7.749], [9.062, 0.782, 11.53], [6.605, 4.268, 9.503], [3.548, 4.322, 8.371], [0.856, 0.899, 12.675], [1.014, 5.761, 5.501], [1.747, 9.439, 10.644], [7.124, 5.243, 11.827], [2.032, 4.522, 5.8], [5.076, 6.724, 12.06], [6.258, 9.105, 9.841], [0.21, 8.219, 6.006], [8.504, 1.905, 9.317], [8.786, 9.761, 6.849], [3.638, 5.396, 9.515], [6.623, 9.384, 8.274], [3.448, 2.837, 9.018], [7.683, 5.137, 8.68], [6.645, 6.887, 11.905], [4.848, 4.446, 7.402], [6.923, 8.059, 5.924], [3.56, 4.6, 5.148], [10.334, 6.192, 9.509], [4.016, 1.246, 11.198], [0.083, 6.417, 7.913], [1.506, 10.381, 9.367], [8.781, 2.547, 7.874], [7.004, 7.811, 10.543], [2.353, 3.361, 11.416], [1.142, 8.195, 11.541], [0.423, 8.81, 12.875], [0.452, 0.403, 5.746], [10.308, 3.1, 11.592], [10.4, 6.648, 6.303], [6.131, 1.59, 6.427], [0.752, 4.982, 10.065], [9.421, 5.677, 16.122], [1.228, 3.154, 5.351], [0.998, 4.248, 11.501], [7.602, 1.926, 6.986], [0.953, 1.858, 6.312], [0.093, 7.453, 10.517], [5.069, 4.354, 5.795], [8.77, 5.789, 9.696], [4.714, 8.886, 10.218], [7.139, 2.54, 11.447], [2.431, 1.623, 6.922], [10.278, 2.245, 7.366], [0.043, 1.497, 11.449], [7.818, 1.306, 10.631], [3.51, 1.493, 8.114], [5.62, 2.829, 5.475], [5.017, 1.381, 7.58], [0.563, 10.228, 13.832], [6.453, 3.974, 11.085], [8.871, 6.285, 5.816], [3.728, 2.737, 10.975], [0.75, 1.185, 9.994], [7.275, 6.494, 6.158], [1.884, 10.309, 14.705], [8.362, 4.41, 16.302], [2.263, 4.556, 7.412], [8.531, 4.134, 7.742], [6.827, 0.023, 10.559], [10.399, 9.663, 6.679], [6.222, 5.468, 5.403], [3.064, 0.186, 8.923], [2.494, 7.416, 11.842], [7.186, 9.444, 6.738], [0.598, 9.23, 20.762], [4.065, 10.199, 24.839], [4.011, 6.556, 21.187], [3.711, 7.722, 17.626], [9.301, 2.552, 22.838], [7.561, 7.758, 24.794], [7.567, 10.201, 24.842], [5.812, 3.8, 24.422], [5.762, 2.576, 20.655], [7.564, 1.141, 23.317], [7.65, 4.665, 17.761], [9.317, 1.386, 19.184], [4.062, 2.506, 24.789], [0.564, 0.105, 19.096], [4.067, 6.386, 23.316], [9.314, 0.022, 23.028], [9.125, 2.998, 16.152], [4.061, 4.949, 24.847], [0.436, 0.528, 17.238], [2.307, 2.546, 22.837], [0.567, 4.946, 24.852], [9.309, 7.8, 22.836], [5.816, 0.023, 23.024], [7.416, 3.747, 21.051], [0.552, 6.72, 21.129], [3.31, 7.811, 15.734], [2.496, 2.578, 20.677], [7.666, 6.646, 21.276], [2.626, 6.688, 19.056], [5.817, 9.051, 24.414], [5.81, 2.549, 22.834], [4.1, 5.172, 19.563], [7.562, 4.95, 24.851], [9.205, 2.612, 20.782], [5.947, 6.319, 19.479], [0.557, 2.504, 24.792], [9.311, 3.8, 24.426], [5.743, 7.888, 20.685], [5.816, 5.27, 23.032], [5.611, 3.812, 19.072], [7.564, 6.389, 23.322], [7.393, 9.069, 20.477], [4.078, 1.27, 21.085], [2.318, 9.048, 24.414], [0.568, 6.383, 23.319], [7.743, 0.131, 19.212], [7.087, 4.703, 15.335], [2.323, 7.795, 22.83], [7.557, 2.507, 24.794], [4.071, 7.756, 24.787], [9.315, 5.273, 23.039], [2.217, 7.947, 20.679], [4.064, 1.137, 23.314], [9.357, 7.972, 20.636], [9.352, 9.316, 18.925], [7.54, 1.265, 21.089], [0.601, 1.705, 21.088], [0.572, 7.754, 24.786], [5.798, 1.015, 19.103], [2.316, 5.268, 23.029], [9.315, 9.052, 24.419], [4.024, 9.11, 20.85], [8.984, 6.741, 19.09], [0.565, 10.195, 24.845], [7.67, 5.211, 19.714], [4.01, 10.383, 19.245], [2.428, 3.94, 19.222], [2.312, 0.02, 23.026], [0.563, 1.136, 23.319], [2.313, 3.799, 24.422], [4.756, 9.752, 13.537], [5.817, 7.798, 22.83], [7.539, 0.203, 17.131], [3.41, 6.086, 13.905], [4.126, 3.802, 21.122], [5.714, 1.089, 17.024], [4.412, 5.817, 17.422], [3.915, 7.004, 10.536], [5.235, 8.645, 18.659], [9.587, 4.241, 19.85], [9.135, 5.532, 13.593], [2.463, 1.938, 16.443], [7.245, 9.965, 13.463], [5.699, 4.284, 16.954], [4.847, 2.655, 16.397], [9.655, 10.486, 14.587], [9.29, 1.038, 16.328], [4.11, 10.355, 17.027], [7.802, 7.692, 17.126], [3.945, 9.911, 11.791], [4.883, 3.771, 11.411], [0.53, 5.371, 18.218], [2.404, 1.204, 19.142], [7.503, 7.487, 13.108], [2.348, 9.122, 18.806], [3.63, 9.623, 15.107]]}, "structure_after_r2SCAN": {"cell_angstrom": [10.5, 10.5, 30.0], "elements": "O O O O O O Si O O O O Si O Si O O O O O O Si Si O O O Si O O Si Si O O Si O O O Si Si O O O Si O Si O Si O O O O O Si Si Si O O Si Si O Si O Si O Si O O O Si O O O Si O O O Hf O O O Hf Hf Hf O O O Hf Hf O O O O O O O O O O O Hf O O Hf O Hf O Hf O O Hf Hf O O Hf O O Hf Hf Hf O O O O O Hf Hf Hf O O O O O O Hf O O O Hf Hf O O Hf Hf O O O Ba O Mg O Mg O O Ba Ba Ba Mg O O Mg O Ba Mg O Ba O O O Mg", "tags": "100011010110110101000100011010111101001101001011100110001101101100100010121122221211212212122221111112212112212121122112222121111212211211122212111111111111111111111111", "positions_angstrom": [[0.997, 5.119, 12.636], [0.661, 9.747, 8.124], [6.392, 0.08, 5.859], [7.056, 6.276, 7.749], [9.047, 0.704, 11.543], [6.596, 4.282, 9.504], [3.548, 4.322, 8.371], [0.871, 0.675, 12.7], [1.014, 5.761, 5.501], [1.792, 9.293, 10.576], [7.16, 5.261, 11.823], [2.032, 4.522, 5.8], [5.115, 6.67, 11.96], [6.292, 9.121, 9.857], [0.21, 8.219, 6.006], [8.538, 1.885, 9.314], [8.786, 9.761, 6.849], [3.63, 5.394, 9.505], [6.623, 9.384, 8.274], [3.448, 2.837, 9.018], [7.683, 5.137, 8.68], [6.673, 6.93, 11.933], [4.848, 4.446, 7.402], [6.923, 8.059, 5.924], [3.56, 4.6, 5.148], [10.346, 6.067, 9.475], [4.033, 1.192, 11.214], [0.083, 6.417, 7.913], [1.528, 10.319, 9.38], [8.781, 2.547, 7.874], [7.063, 7.856, 10.573], [2.4, 3.331, 11.42], [1.219, 8.023, 11.465], [0.422, 8.565, 12.756], [0.452, 0.403, 5.746], [10.36, 2.945, 11.65], [10.4, 6.648, 6.303], [6.131, 1.59, 6.427], [0.685, 4.762, 9.951], [9.588, 4.988, 15.889], [1.228, 3.154, 5.351], [0.978, 4.12, 11.425], [7.602, 1.926, 6.986], [0.953, 1.858, 6.312], [0.173, 7.295, 10.456], [5.069, 4.354, 5.795], [8.77, 5.766, 9.692], [4.74, 8.879, 10.168], [7.186, 2.555, 11.424], [2.431, 1.623, 6.922], [10.278, 2.245, 7.366], [0.056, 1.341, 11.514], [7.841, 1.295, 10.638], [3.51, 1.493, 8.114], [5.62, 2.829, 5.475], [5.017, 1.381, 7.58], [0.625, 9.896, 13.77], [6.492, 3.987, 11.098], [8.871, 6.285, 5.816], [3.766, 2.684, 10.978], [0.768, 1.086, 10.051], [7.275, 6.494, 6.158], [2.02, 9.839, 14.526], [8.598, 3.657, 15.988], [2.263, 4.556, 7.412], [8.531, 4.134, 7.742], [6.804, 0.06, 10.53], [10.399, 9.663, 6.679], [6.222, 5.468, 5.403], [3.064, 0.186, 8.923], [2.572, 7.27, 11.765], [7.186, 9.444, 6.738], [0.757, 8.193, 20.505], [4.198, 9.143, 24.542], [4.139, 5.506, 20.884], [3.815, 6.744, 17.336], [9.434, 1.496, 22.541], [7.694, 6.703, 24.497], [7.7, 9.145, 24.545], [5.945, 2.744, 24.125], [5.891, 1.583, 20.371], [7.696, 0.085, 23.02], [7.695, 3.951, 17.355], [9.409, 0.443, 18.847], [4.195, 1.45, 24.492], [0.707, -0.862, 18.892], [4.2, 5.33, 23.019], [9.447, -1.034, 22.731], [9.46, 2.307, 16.153], [4.194, 3.893, 24.55], [0.675, -0.347, 17.066], [2.44, 1.49, 22.54], [0.7, 3.89, 24.555], [9.442, 6.744, 22.539], [5.949, -1.033, 22.728], [7.538, 2.742, 20.722], [0.69, 5.669, 20.82], [3.423, 7.108, 15.474], [2.632, 1.576, 20.408], [7.79, 5.605, 20.968], [2.767, 5.656, 18.754], [5.949, 7.995, 24.117], [5.943, 1.493, 22.537], [4.235, 4.15, 19.235], [7.695, 3.894, 24.554], [9.325, 1.625, 20.484], [6.051, 5.315, 19.156], [0.69, 1.448, 24.495], [9.444, 2.744, 24.129], [5.857, 6.85, 20.409], [5.948, 4.214, 22.735], [5.748, 2.781, 18.725], [7.697, 5.333, 23.025], [7.497, 8.029, 20.162], [4.207, 0.264, 20.822], [2.451, 7.992, 24.118], [0.701, 5.327, 23.022], [7.869, -0.851, 18.979], [7.451, 3.813, 14.859], [2.456, 6.739, 22.533], [7.689, 1.451, 24.498], [4.204, 6.7, 24.49], [9.448, 4.218, 22.742], [2.359, 6.902, 20.397], [4.197, 0.081, 23.017], [9.506, 6.962, 20.365], [9.496, 8.366, 18.697], [7.702, 0.246, 20.811], [0.715, 0.664, 20.755], [0.705, 6.698, 24.489], [5.929, 0.021, 18.894], [2.448, 4.212, 22.732], [9.448, 7.996, 24.122], [4.172, 8.068, 20.577], [9.122, 5.771, 18.812], [0.698, 9.139, 24.548], [7.808, 4.23, 19.391], [4.136, 9.391, 18.992], [2.577, 2.895, 18.885], [2.445, -1.036, 22.729], [0.696, 0.08, 23.022], [2.446, 2.743, 24.125], [4.836, 9.469, 13.466], [5.95, 6.742, 22.533], [7.658, -0.665, 16.904], [3.462, 5.57, 13.541], [4.267, 2.802, 20.804], [5.851, 0.231, 16.887], [4.505, 4.844, 17.031], [3.985, 7.022, 10.455], [5.339, 7.642, 18.328], [9.681, 3.235, 19.502], [9.18, 5.551, 13.509], [2.669, 1.219, 16.39], [7.175, 10.134, 13.741], [5.885, 3.384, 16.568], [5.186, 1.719, 15.938], [9.746, 10.092, 14.55], [9.486, 0.345, 16.398], [4.227, 9.592, 16.87], [7.831, 6.829, 16.944], [3.996, 9.832, 11.804], [4.912, 3.735, 11.408], [0.645, 4.39, 17.926], [2.558, 0.2, 18.925], [7.464, 7.495, 13.189], [2.493, 8.109, 18.535], [3.702, 8.989, 14.964]]}, "run_times": ["melt and quench of 2 cells with the learned potential PET-MAD, 64 runs (168 atoms): 2,081 to 5,093 s each on 4 vCPUs (AMD EPYC, Intel Xeon).", "r²SCAN relaxation, 127 runs (168 atoms): 87 to 958 s each on 16 vCPUs (AMD EPYC, Intel Xeon).", "HSE06 single point, 4 runs (168 atoms): 447 to 773 s each on 16 vCPUs (AMD EPYC, Intel Xeon)."]}